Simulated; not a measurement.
{"formula": "La2Ir4InSn3", "space_group": "P-4m2", "property": "Bader charges", "method": {"name": "r²SCAN, with Bader's analysis of the density", "program": "our DFT code", "known_error": "In our tests on over 100 crystals, our DFT code's and VASP's mean charges of an element differed by 0.01 e in the median, and by about 0.3 e at most, in perchlorates, where our DFT code's match a calculation with all the electrons."}, "notes": ["Sites are numbered by element in the order of the structure's list, and are given only where an element's atoms differ by 0.05 e or more.", "A Bader charge is not an oxidation state: in a salt it's usually smaller, and in an alloy it also counts how the atoms share the space.", "Our own script averages the atoms' charges, and gives any maximum of the density on a bond between two like atoms of a non-metal or metalloid to those atoms.", "Electrons between the atoms, as in an electride, count as an atom's unless the density has a maximum there.", "The values leave out spin–orbit coupling."], "structure": {"cell": {"a": 4.452, "c": 11.058}, "sites": [["La", "2g", 0, 0.5, 0.2483], ["Ir", "1a", 0, 0, 0], ["Ir", "1b", 0.5, 0.5, 0], ["Ir", "2g", 0, 0.5, 0.6373], ["In", "1c", 0.5, 0.5, 0.5], ["Sn", "1d", 0, 0, 0.5], ["Sn", "2g", 0, 0.5, 0.8717]], "relaxed_in": "r²SCAN", "starting_structure": "a calculated one from the Alexandria database"}, "values": {"mean_charges_e": {"La": 1.66, "Ir": -1.3, "In": 0.49, "Sn": 0.47}, "charges_of_unlike_sites_e": {"Ir1": -1.03, "Ir2": -1.04, "Ir3": -1.57, "Sn1": 0.41, "Sn2": 0.49}, "mean_basin_volumes_Å3": {"La": 22.0, "Ir": 25.1, "In": 18.0, "Sn": 18.9}}, "ground_state": {"method": "r²SCAN", "program": "our DFT code", "energy_above_hull_meV_per_atom": 13, "magnetic_order": "none"}, "run_times": {"this_property": ["Our DFT code, r²SCAN single point with Bader charges (10 atoms, 384 k-points): 41 s on 4 vCPUs (AMD EPYC)."]}}